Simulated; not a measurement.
{"formula": "LiNd3SiS7", "space_group": "P6_3", "property": "refractive index and optical absorption", "method": {"name": "r²SCAN by independent particles, moved to HSE06's gap, without excitons, local fields, phonons or spin–orbit coupling", "program": "our DFT code", "known_error": "We have no test with 4f electrons held in the core, and in our tests on 54 other crystals with direct gaps over 1.2 eV, it missed the refractive index measured below the gap by 3% on average."}, "notes": ["The 4f electrons of Nd are held in the core, so every transition from or to them is missing, and the real crystal can absorb light below these onsets.", "The onsets share the error of HSE06's gap. In our tests on six semiconductors with 4f electrons in the core, HSE06's gap was narrower than the measured one, mostly an edge of absorption, by 0.35 eV on average and by up to 0.6.", "The remaining notes are on the crystal's structure and ground state.", "Nd is calculated as trivalent, with its 4f electrons held in the core, so their moment and levels are left out. Its PAW file is pslibrary's, regenerated with an added f projector that was set by agreement with VASP.", "The gap in r²SCAN is usually too narrow, but the 4f levels that are left out, above all Pr's and Tb's, can really lie inside a wide gap, and make the real one narrower still."], "values": {"refractive_index_at_long_wavelengths": 2.49, "electronic_permittivity": 6.21, "refractive_index_at_589_nm": 2.63, "refractive_index_at_589_nm_by_polarisation": {"across c": 2.64, "along c": 2.62}, "birefringence_at_long_wavelengths": 0.013, "birefringence_at_589_nm": 0.019, "abbe_number": 14, "onset_of_direct_absorption_at_1_per_μm_eV": 3.3, "onset_above_band_gap_eV": 0.55, "onset_of_direct_absorption_at_10_per_μm_eV": 3.67, "direct_absorption_at_589_nm_per_μm": 0, "efficiency_of_an_ideal_solar_cell_0.5_μm_thick_by_direct_absorption_percent": 3.2}, "structure": {"cell": {"a": 10.203, "c": 5.733}, "sites": [["Li", "2a", 0, 0, 0], ["Nd", "6c", 0.1244, 0.3577, 0.2597], ["Si", "2b", "1/3", "2/3", 0.8461], ["S", "2b", "1/3", "2/3", 0.4807], ["S", "6c", 0.0846, 0.2447, 0.742], ["S", "6c", 0.1133, 0.5897, 0.9885]], "relaxed_in": "r²SCAN", "starting_structure": "a guess, made by putting other elements into another crystal's structure, and relaxing or resizing it with learned potentials"}, "ground_state": {"method": "r²SCAN", "program": "our DFT code", "energy_above_hull_meV_per_atom": 0, "magnetic_order_without_4f_moments": "none"}, "notes_on_the_results": {"notes": ["Every transition is moved up by 0.52 eV, which makes the least direct gap 2.85 eV, as in HSE06. The band gap in HSE06 is 2.75 eV, and without phonons nothing is absorbed between the two.", "The transition across r²SCAN's least direct gap, at K, is forbidden or nearly so: its Kane energy 2|p|²/m is under 0.01 eV. The first transition at that point whose mean Kane energy is 1 eV or more lies 0.76 eV higher.", "Direct absorption that is under 1 per μm, but can still matter in a thick piece, begins at the least direct gap of 2.85 eV.", "Some polarisation reaches 1 per μm at 3.02 eV, and at 3.42 eV all of them do, a spread of 0.40 eV. By axis, it is first reached at 3.02 eV across c and 3.42 eV along c. In between, the strongest absorption falls back to 0.85 per μm, at 3.18 eV.", "Up to 10 eV, the mean ε₂, smoothed by 0.1 eV, has peaks of 3.2 at 3.9 eV and 11 at 5.9 eV.", "Sunlight (AM1.5G) offers 3.6 mA/cm² above the band gap of 2.75 eV, of which a film 500 nm thick on a mirror, with no reflection at its front, absorbs 1.4 by direct transitions. With only the radiative loss of a perfect absorber with that gap, a film's efficiency would be 3.2%."]}, "run_times": {"this_property": ["Our DFT code, HSE06 single point with band energies (24 atoms, 36 k-points, bands at 2 k-points): 5.0 min on 16 vCPUs (Intel Xeon).", "Our DFT code, r²SCAN single point with independent-particle optics (24 atoms, 45 k-points, 210 bands, k·p interpolation between the k-points): 3.2 min on 4 vCPUs (Intel Xeon).", "Our DFT code, r²SCAN single point with independent-particle optics (24 atoms, 45 k-points, 1 k-point for the optics, 70 empty bands): 70 s on 4 vCPUs (Intel Xeon).", "Together these used 97 vCPU-minutes."]}}